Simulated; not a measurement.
{"formula": "Rh4GeSb3", "space_group": "Pm", "property": "electric field gradients and quadrupole couplings", "method": {"name": "r²SCAN", "program": "dft", "known_error": "In our tests on 74 crystals, 83 quadrupole couplings of various elements lay typically 10% from the measured ones, and within 25% four times in five, though small ones can be far off."}, "notes": ["The gradients are for atoms at rest. Vzz is the tensor's principal value of largest size. A coupling is the size of eQVzz/h, for the isotope's tabulated quadrupole moment Q (Stone, IAEA, INDC(NDS)-0833, 2021). A site's number counts its element's sites in the structure's order.", "Spin–orbit coupling is left out, which can move the gradients at and beside Sb. In our tests it moved some heavy elements' by next to nothing, and Bi's in Bi₂Se₃ by over half."], "caution": "Some of these results are doubtful; see the notes after them.", "structure": {"cell": {"a": 5.843, "b": 3.815, "c": 6.376, "beta": 90.36}, "sites": [["Rh", "1a", 0, 0, 0], ["Rh", "1a", 0.4929, 0, 0.8772], ["Rh", "1b", 0.0078, 0.5, 0.3782], ["Rh", "1b", 0.4929, 0.5, 0.475], ["Ge", "1a", 0.2943, 0, 0.2756], ["Sb", "1a", 0.7978, 0, 0.5898], ["Sb", "1b", 0.1919, 0.5, 0.7746], ["Sb", "1b", 0.6848, 0.5, 0.0985]], "relaxed_in": "r²SCAN", "starting_structure": "a calculated one from the Open Quantum Materials Database"}, "values": {"sites": {"Rh1": {"Vzz_1e21_V_per_m2": -1.43, "asymmetry": 0.32}, "Rh2": {"Vzz_1e21_V_per_m2": 2.03, "asymmetry": 0.39}, "Rh3": {"Vzz_1e21_V_per_m2": -1.39, "asymmetry": 0.39}, "Rh4": {"Vzz_1e21_V_per_m2": -2.04, "asymmetry": 0.84}, "Ge": {"Vzz_1e21_V_per_m2": 10.7, "asymmetry": 0.48, "isotope": "73Ge", "quadrupole_coupling_size_MHz": 50.8, "highest_NQR_line_MHz": 8.32}, "Sb1": {"Vzz_1e21_V_per_m2": 16.8, "asymmetry": 0.75, "Vzz_axis": "at 86° to its shortest bond (to Rh)", "isotope": "121Sb", "quadrupole_coupling_size_MHz": 221, "highest_NQR_line_MHz": 60.9}, "Sb2": {"Vzz_1e21_V_per_m2": 13.5, "asymmetry": 0.66, "Vzz_axis": "at 89° to its shortest bond (to Rh)", "isotope": "121Sb", "quadrupole_coupling_size_MHz": 177, "highest_NQR_line_MHz": 49.6}, "Sb3": {"Vzz_1e21_V_per_m2": -10.9, "asymmetry": 0.88, "Vzz_axis": "towards a neighbouring Rh", "isotope": "121Sb", "quadrupole_coupling_size_MHz": 143, "highest_NQR_line_MHz": 38.7}}}, "ground_state": {"method": "r²SCAN", "program": "dft", "energy_above_hull_meV_per_atom": 11, "magnetic_order": "none"}, "notes_on_the_results": {"notes": ["By Löwdin's projections, Sb1's p orbital along the axis of Vzz holds 1.00 electrons, and the two across it 1.10 each on average; Sb2's p orbital along the axis of Vzz holds 1.01 electrons, and the two across it 1.11 each on average; Sb3's p orbital along the axis of Vzz holds 1.12 electrons, and the two across it 1.04 each on average. These counts move charge from anions to cations, so they compare only between sites with like neighbours, and to about 0.03 electron. In our tests an imbalance of under 0.2 electron followed the gradient poorly.", "At Rh1, Rh2, Rh3, Rh4 and Ge, a coarser mesh of k-points may change the gradient by up to a quarter, or by 0.04 × 10²¹ V/m² where it is small.", "Where the asymmetry is near 1, Vzz's sign and axis say little."]}, "run_times": {"this_property": ["r²SCAN single point with electric field gradients, 2 runs (8 atoms): 34 s (1,260 k-points) and 65 s (2,700 k-points) on 16 vCPUs (AMD EPYC).", "r²SCAN single point (8 atoms, 616 k-points): 23 s on 16 vCPUs (AMD EPYC).", "Together these used 33 vCPU-minutes."]}}